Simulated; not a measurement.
{"formula": "Pb2OF2", "space_group": "P4_2/nmc", "property": "band gap under pressure", "method": {"name": "r²SCAN, from cells of slightly less and more volume with the shape and atoms relaxed, at 0 K", "program": "dft", "known_error": "In our tests of r²SCAN on nine mostly stiff crystals without moments, the gap's dE/d ln V was on average 1.0 eV from the measured one and its dE/dP 7 meV per GPa, though a soft crystal's error per GPa can be many times that."}, "notes": ["The slopes leave out spin–orbit coupling, which can change them.", "The remaining notes are on the crystal's structure and ground state.", "The gap in r²SCAN is typically 20 to 30% too narrow, by our tests.", "With spin–orbit coupling a gap in r²SCAN is usually too narrow, so it needn't be nearer the real one than the gap without."], "caution": "Some of these results are doubtful; see the notes after them.", "values": {"gap_slope_with_pressure_meV_per_GPa": null, "gap_slope_with_log_volume_eV": null, "least_direct_gap_slope_with_log_volume_eV": 0.05, "hydrostatic_bulk_modulus_GPa": 33.3}, "structure": {"origin_choice": 2, "cell": {"a": 8.199, "c": 5.726}, "sites": [["Pb", "8g", 0.25, 0.0263, 0.0575], ["O", "4d", 0.25, 0.25, 0.3362], ["F", "8f", 0.5387, 0.4613, 0.25]], "relaxed_in": "r²SCAN", "starting_structure": "a measured one from the Crystallography Open Database"}, "ground_state": {"method": "r²SCAN", "program": "dft", "energy_above_hull_meV_per_atom": 0, "band_gap_eV": 3.3, "band_gap_with_spin_orbit_eV": 3.15, "magnetic_order": "none"}, "notes_on_the_results": {"notes": ["With 2% less and more volume (steps of 0.02 in ln V), and the shape and atoms relaxed, the pressure changes by +0.70 and −0.63 GPa, which is a bulk modulus of 33.3 GPa. Each 1% of volume changes a by 0.37% and c by 0.25%.", "The r²SCAN gap changes by −43 meV when squeezed and by +30 meV when stretched. Those make no single slope. The squeezed side alone gives a dE/d ln V of 2.17 eV and the stretched side 1.52, and neither counts as a result.", "The least direct gap changes by +1 meV when squeezed and by +3 meV when stretched, so its dE/d ln V is 0.05 eV and its dE/dP is −1.5 meV per GPa. The two sides differ, so that slope is rough.", "A slope of under 1 eV in the volume is within the method's error, so even its sign is unsure.", "The remaining notes are on the crystal's structure and ground state.", "Learned potentials relaxed some other structures of this formula and put them higher, and DFT didn't calculate them, so one may still be lower."]}, "run_times": {"this_property": ["r²SCAN relaxation in a fixed cell, 5 runs (20 atoms, 175 k-points): from 9 s (1 step) to 24 s (5 steps) on 16 vCPUs (AMD EPYC), summing to 84 s.", "r²SCAN single point with band energies, 2 runs (20 atoms, 24 k-points, bands at 22 k-points): 17 to 18 s each on 4 vCPUs (AMD EPYC).", "r²SCAN single point with band energies (20 atoms, 24 k-points, bands at 31 k-points): 11 s on 16 vCPUs (AMD EPYC).", "Together these used 28 vCPU-minutes."]}}